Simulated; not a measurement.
{"formula": "GdSI", "space_group": "Pmmn", "property": "phonon spectrum", "method": {"name": "harmonic phonons by finite displacements in r²SCAN+rVV10", "program": "The DFT code for the forces and phonopy 4.13 for the interpolation, with our own scripts for the force constants and sums", "known_error": "In our tests of r²SCAN on magnetic insulators, mostly with a U, the highest optical frequency at Γ, without any longitudinal shift, was typically 1% from the measured one and at worst 35% (17 crystals), and the entropy, which lacks the spins' part, up to 22% too low (4)."}, "notes": ["The force constants are from frozen waves at 8 distinct wavevectors, on a superlattice that is at least 8 Å across.", "Its magnetic state has less symmetry than its space group, as has any distortion that comes with it, which can split modes, and where it makes two kinds of one named point, the softer is listed.", "The LO–TO splitting is from Born charges and ε∞ found by perturbation theory with PBEsol, on the crystal as relaxed in PBEsol, so the longitudinal modes and the highest frequency are less sure than the rest.", "The optical frequencies at Γ are without the shift of the longitudinal modes.", "The sums over the modes are given whether or not the crystal survives to each temperature, and leave out anharmonicity, thermal expansion and the spins' part.", "An instability between the calculated wavevectors could be missed, as could a weak one to a uniform strain.", "The Debye temperature is that of a Debye spectrum with the same mean frequency, and can lie far from the usual one, which rests on the sound waves.", "The dispersion's lines are in the reciprocal axes of the conventional cell, and run from Γ up to the wave that doubles the primitive cell. A point with * is interpolated, which is least sure for the lowest branches, and can make a real mode imaginary. At ζ = 0 the longitudinal modes have their shift for that direction. On a superlattice under 10 Å across, a low mode with * can be off by half or more, as one was in our test of HfVGe. The moments make some equivalent directions unlike. Each line is only one of those, and its indices don't say which.", "Wavevectors q are in the reciprocal axes of the conventional cell.", "The values leave out spin–orbit coupling.", "The remaining notes are on the crystal's structure and ground state.", "The gap in r²SCAN+rVV10 is typically 20 to 30% too narrow, by our tests.", "With spin–orbit coupling a gap in r²SCAN+rVV10 is usually too narrow, so it needn't be nearer the real one than the gap without.", "r²SCAN+rVV10 can choose the wrong magnetic order, or give one to a crystal that really has none."], "caution": "Some of these results are doubtful; see the notes after them.", "values": {"has_imaginary_modes": false, "highest_frequency_cm-1": 329, "optical_frequencies_at_gamma_cm-1": [33, 43, 57, 69, 88, 96, 105, 134, 159, 192, 206, 227, 240, 240, 299], "highest_longitudinal_frequency_at_gamma_cm-1": 322, "frequencies_at_zone_boundary_cm-1": {"q = (0, 0, 1/2)": [18, 20, 22, 26, 45, 52, 62, 88, 99, 103, 145, 158, 192, 206, 227, 240, 262, 299], "q = (0, 1/2, 1/2)": [22, 22, 46, 46, 50, 50, 101, 101, 123, 123, 152, 152, 212, 212, 212, 212, 325, 325], "q = (1/2, 1/2, 1/2)": [30, 30, 63, 63, 82, 82, 118, 118, 118, 118, 154, 155, 202, 202, 211, 211, 317, 317], "q = (1/2, 1/2, 0)": [32, 32, 62, 63, 81, 81, 117, 117, 118, 118, 156, 156, 202, 202, 211, 211, 317, 317], "q = (0, 1/2, 0)": [33, 33, 44, 44, 46, 46, 101, 101, 123, 123, 153, 153, 211, 211, 212, 212, 325, 325], "q = (1/2, 0, 0)": [34, 34, 52, 52, 71, 71, 90, 90, 116, 116, 137, 137, 210, 210, 239, 239, 272, 272], "q = (1/2, 0, 1/2)": [34, 34, 54, 54, 71, 71, 88, 88, 119, 119, 137, 137, 210, 210, 239, 239, 272, 272]}, "dispersion_cm-1": {"(ζ, 0, 0)": {"ζ = 0": [0, 0, 0, 33, 43, 57, 69, 88, 105, 109, 134, 159, 206, 227, 240, 240, 249, 299], "ζ = 1/8*": [17, 19, 36, 40, 43, 65, 68, 87, 109, 111, 133, 154, 206, 228, 235, 243, 250, 297], "ζ = 1/4*": [28, 34, 41, 47, 62, 74, 78, 83, 113, 117, 136, 141, 205, 223, 232, 249, 250, 291], "ζ = 3/8*": [31, 38, 46, 58, 61, 78, 85, 90, 114, 124, 129, 141, 207, 214, 235, 245, 260, 282], "ζ = 1/2": [34, 34, 52, 52, 71, 71, 90, 90, 116, 116, 137, 137, 210, 210, 239, 239, 272, 272]}, "(0, ζ, 0)": {"ζ = 0": [0, 0, 0, 36, 43, 57, 69, 88, 96, 105, 134, 159, 192, 206, 227, 240, 299, 322], "ζ = 1/8*": [7, 15, 24, 43, 49, 57, 71, 96, 97, 105, 135, 157, 194, 206, 226, 236, 303, 324], "ζ = 1/4*": [19, 27, 28, 40, 55, 58, 92, 97, 104, 112, 140, 154, 198, 206, 223, 227, 311, 328], "ζ = 3/8*": [30, 33, 37, 38, 51, 53, 99, 103, 114, 121, 148, 152, 205, 208, 218, 218, 319, 329], "ζ = 1/2": [33, 33, 44, 44, 46, 46, 101, 101, 123, 123, 153, 153, 211, 211, 212, 212, 325, 325]}, "(0, 0, ζ)": {"ζ = 0": [0, 0, 0, 33, 43, 57, 69, 88, 96, 105, 141, 159, 192, 206, 227, 240, 257, 299], "ζ = 1/8*": [6, 7, 8, 32, 44, 56, 68, 88, 96, 105, 141, 159, 192, 206, 227, 240, 258, 299], "ζ = 1/4*": [11, 13, 15, 30, 44, 55, 65, 88, 97, 104, 143, 158, 192, 206, 227, 240, 260, 299], "ζ = 3/8*": [16, 18, 20, 27, 45, 53, 63, 88, 98, 103, 144, 158, 192, 206, 227, 240, 262, 299], "ζ = 1/2": [18, 20, 22, 26, 45, 52, 62, 88, 99, 103, 145, 158, 192, 206, 227, 240, 262, 299]}}, "density_of_states": {"bin_width_cm-1": 20, "percent_of_modes": [1, 13, 10, 8, 7, 11, 8, 8, 0, 1, 14, 6, 1, 1, 3, 5, 2]}, "mean_frequency_cm-1": 137, "mean_frequency_by_element_cm-1": {"Gd": 107, "S": 232, "I": 73}, "debye_temperature_of_the_mean_frequency_K": 263, "widest_gap_cm-1": 33, "branch_groups": [{"branches": 12, "range_cm-1": [0, 159], "kinetic_energy_percent": {"I": 50, "Gd": 46}}, {"branches": 6, "range_cm-1": [192, 329], "kinetic_energy_percent": {"S": 91}}], "zero_point_energy_meV_per_atom": 25.5, "vibrational_free_energy_meV_per_atom": {"50 K": 24, "100 K": 17, "200 K": -10, "298 K": -48, "600 K": -208, "1000 K": -480}, "vibrational_entropy_J_per_K_mol_atoms": {"50 K": 8.4, "100 K": 18.4, "200 K": 32.5, "298 K": 41.8, "600 K": 58.8, "1000 K": 71.4}, "isochoric_heat_capacity_J_per_K_mol_atoms": {"50 K": 10.9, "100 K": 17.8, "200 K": 22.5, "298 K": 23.8, "600 K": 24.6, "1000 K": 24.8}, "isochoric_specific_heat_at_298_K_J_per_g_K": 0.225, "mean_on_site_force_constant_N_per_m": {"Gd": 132, "S": 109, "I": 52}, "rms_displacement_along_one_axis_at_298_K_Å": {"Gd": 0.11, "S": 0.111, "I": 0.173}, "rms_displacement_along_one_axis_at_0_K_Å": {"Gd": 0.037, "S": 0.052, "I": 0.051}, "rms_displacement_by_axis_at_298_K_Å": {"Gd": {"a": 0.092, "b": 0.091, "c": 0.14}, "S": {"a": 0.099, "b": 0.083, "c": 0.143}, "I": {"a": 0.116, "b": 0.242, "c": 0.134}}}, "structure": {"origin_choice": 2, "cell": {"a": 4.232, "b": 5.376, "c": 9.202}, "sites": [["Gd", "2a", 0.25, 0.25, 0.1248], ["S", "2b", 0.25, 0.75, 0.0688], ["I", "2b", 0.25, 0.75, 0.6346]], "relaxed_in": "r²SCAN+rVV10", "starting_structure": "a calculated one from the Materials Project"}, "ground_state": {"method": "r²SCAN+rVV10", "program": "dft", "energy_above_hull_meV_per_atom": 14, "magnetic_order": "antiferromagnetic"}, "notes_on_the_results": {"notes": ["The zone's boundary is listed only where a wave doubles the cell. The softest mode there has 78% of its kinetic energy on Gd and 15% on S, and moves the atoms mostly along b.", "The displacements are rough, since they rest on long waves that slide layers, chains or molecules past one another.", "The forces are those of its calculated antiferromagnetic order at 0 K.", "The remaining notes are on the crystal's structure and ground state.", "The crystal lies 14 meV per atom above another structure of this formula, one built by analogy with a form of SmSI, in space group R-3m."]}, "run_times": {"this_property": ["r²SCAN+rVV10 single point, 49 runs (spin-polarised): from 11 s to 47 s (both of those: 12 atoms, 48 k-points) on 16 vCPUs (AMD EPYC), summing to 22 min.", "PBEsol single point (12 atoms, 32 k-points, spin-polarised): 15 s on 4 vCPUs (AMD EPYC).", "PBEsol relaxation, 2 runs (12 atoms, spin-polarised): 12 s (100 k-points, 2 steps) and 14 s (32 k-points, 7 steps) on 16 vCPUs (AMD EPYC).", "PBEsol single point with band energies, 3 runs (12 atoms, 100 k-points, spin-polarised): from 13 s (bands at 20 k-points) to 20 s (bands at 69 k-points) on 16 vCPUs (AMD EPYC), summing to 51 s.", "PBEsol DFPT permittivity and Born charges with their ground state (12 atoms, 45 k-points, further k-points of its own for the field's response, spin-polarised): 82 s on 16 vCPUs (AMD EPYC).", "phonopy, phonon spectrum and thermal properties from given force constants (6 atoms): 1 s on 4 vCPUs (AMD EPYC).", "phonopy, phonon density of states from given force constants (6 atoms): 1 s on 4 vCPUs (AMD EPYC).", "phonopy, phonon dispersion from given force constants (6 atoms): 2 s on 4 vCPUs (AMD EPYC).", "Together these used 6.7 vCPU-hours."]}}